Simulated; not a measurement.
{"formula": "Eu(H2PO4)2", "space_group": "P1", "property": "relaxed structure and formation energy", "method": {"name": "r²SCAN+rVV10", "program": "dft", "known_error": "On layered crystals in our tests, it missed measured formation enthalpies by 0.08 eV per atom and volumes by 1.9% on average. Its competing phases and elements may have used any of our builds. Put on one zero, their energies agreed within 0.13 meV per atom in nine of ten, but about one magnetic run in fifty ended in another state."}, "notes": ["A learned potential took the relaxation's first steps, and DFT finished it. No distortion of lower symmetry was looked for, except any that an order of spins or orbitals brings, so the crystal may be unstable against one.", "The hull is built from a list of measured and predicted phases of these elements, in the same method. Most of those were relaxed by a learned potential and then loosely by DFT, which in a few left the potential's cell as it was.", "The formation energy leaves out zero-point energy, which matters with so much hydrogen.", "A label such as Eu1 counts that element's sites, in the structure's order.", "Our list of phases has no other structure of this formula, so none was compared.", "r²SCAN can make the volume of a compound of divalent Eu 5% too small.", "r²SCAN+rVV10 can choose the wrong magnetic order, or give one to a crystal that really has none."], "caution": "Some of these results are doubtful; see the notes after them.", "structure": {"cell": {"a": 5.741, "b": 7.611, "c": 8.21, "alpha": 108.58, "beta": 109.41, "gamma": 94.49}, "sites": [["Eu", "1a", 0, 0, 0], ["Eu", "1a", 0.3605, 0.6058, 0.8332], ["H", "1a", 0.0382, 0.1703, 0.6465], ["H", "1a", 0.2023, 0.8248, 0.435], ["H", "1a", 0.3306, 0.4352, 0.1917], ["H", "1a", 0.4243, 0.2848, 0.4238], ["H", "1a", 0.6059, 0.9788, 0.4863], ["H", "1a", 0.6954, 0.3235, 0.9261], ["H", "1a", 0.7722, 0.6213, 0.3487], ["H", "1a", 0.9392, 0.3194, 0.4101], ["P", "1a", 0.0179, 0.5706, 0.1201], ["P", "1a", 0.3559, 0.0397, 0.7256], ["P", "1a", 0.6751, 0.0482, 0.2674], ["P", "1a", 0.6895, 0.5555, 0.5661], ["O", "1a", 0.0247, 0.6554, 0.3161], ["O", "1a", 0.1357, 0.7071, 0.0574], ["O", "1a", 0.1549, 0.3936, 0.1015], ["O", "1a", 0.2143, 0.2137, 0.7358], ["O", "1a", 0.2279, 0.8994, 0.7787], ["O", "1a", 0.338, 0.9507, 0.5208], ["O", "1a", 0.4385, 0.1279, 0.2402], ["O", "1a", 0.4517, 0.4056, 0.5301], ["O", "1a", 0.6177, 0.5894, 0.3758], ["O", "1a", 0.6298, 0.1308, 0.8481], ["O", "1a", 0.6718, 0.8787, 0.1099], ["O", "1a", 0.6916, 0.7252, 0.7232], ["O", "1a", 0.7398, 0.474, 0.9839], ["O", "1a", 0.7551, 0.0146, 0.4588], ["O", "1a", 0.9107, 0.1993, 0.3026], ["O", "1a", 0.9249, 0.4737, 0.5961]], "relaxed_in": "r²SCAN+rVV10", "before_relaxation": {"source": "a guess, made by putting other elements into another crystal's structure, and relaxing or resizing it with learned potentials", "space_group": "P1", "cell": {"a": 5.716, "b": 7.895, "c": 8.519, "alpha": 110.76, "beta": 108.42, "gamma": 94.15}, "sites": [["Eu", "1a", 0, 0, 0], ["Eu", "1a", 0.3693, 0.6175, 0.8291], ["H", "1a", 0.0474, 0.1587, 0.637], ["H", "1a", 0.2107, 0.8294, 0.4384], ["H", "1a", 0.3311, 0.4578, 0.198], ["H", "1a", 0.4373, 0.2963, 0.4208], ["H", "1a", 0.6052, 0.9809, 0.4749], ["H", "1a", 0.7012, 0.3314, 0.9249], ["H", "1a", 0.7781, 0.6331, 0.3539], ["H", "1a", 0.9367, 0.3212, 0.4094], ["P", "1a", 0.0154, 0.5798, 0.1121], ["P", "1a", 0.367, 0.04, 0.7296], ["P", "1a", 0.6694, 0.0535, 0.2636], ["P", "1a", 0.7052, 0.5638, 0.5661], ["O", "1a", 0.0109, 0.6753, 0.299], ["O", "1a", 0.1295, 0.7045, 0.0446], ["O", "1a", 0.1598, 0.4129, 0.1048], ["O", "1a", 0.2201, 0.2043, 0.7282], ["O", "1a", 0.2399, 0.9112, 0.7867], ["O", "1a", 0.3597, 0.9394, 0.5334], ["O", "1a", 0.4298, 0.1274, 0.2414], ["O", "1a", 0.471, 0.4156, 0.5287], ["O", "1a", 0.631, 0.5995, 0.3871], ["O", "1a", 0.6375, 0.1342, 0.8508], ["O", "1a", 0.6655, 0.8899, 0.1032], ["O", "1a", 0.7082, 0.7265, 0.7273], ["O", "1a", 0.7415, 0.4767, 0.9758], ["O", "1a", 0.7495, 0.0196, 0.4443], ["O", "1a", 0.9022, 0.2023, 0.3005], ["O", "1a", 0.9438, 0.4882, 0.5895]]}}, "values": {"formation_energy_eV_per_atom": -2.102, "energy_above_hull_meV_per_atom": 11, "cohesive_energy_eV_per_atom": 4.88, "band_gap_eV": 0.75, "gap_is_direct": true, "least_direct_gap_eV": 0.75, "density_g_per_cm3": 3.66, "volume_Å3_per_atom": 10.46, "magnetic_order": "ferromagnetic", "kind_of_order_is_decided_in_this_method": false, "net_moment_μB_per_formula_unit": 7.0, "dimensions_of_bonding": 3, "is_polar": true, "nearest_neighbours_Å": {"H–O": 0.98, "P–O": 1.5, "Eu–O": 2.49}, "neighbours": {"Eu1 and Eu2": "8 O at 2.49 to 2.82 Å", "H1 and H3": "1 O at 0.98 to 0.99 Å, facing 1 O at 1.81 Å (O–H···O 160°)", "H2 and H6": "2 O (1 at 1.05 to 1.06 and 1 at 1.36 to 1.41 Å) (178° apart)", "H4, H5, H7 and H8": "1 O at 0.99 to 1.01 Å, facing 1 O at 1.58 to 1.66 Å (O–H···O 162 to 174°)", "P1, P2, P3 and P4": "4 O at 1.50 to 1.60 Å", "O1": "1 H at 1.41 Å and 1 P at 1.52 Å", "O2, O5, O11 and O12": "1 P at 1.50 Å and 2 Eu at 2.53 to 2.58 Å", "O3, O4, O8, O13 and O15": "1 H at 0.98 to 1.06 Å, 1 P at 1.56 to 1.60 Å and 1 Eu at 2.57 to 2.82 Å", "O6, O9 and O14": "1 H at 0.99 to 1.05 Å and 1 P at 1.56 to 1.59 Å", "O7 and O16": "1 P at 1.51 Å and 1 Eu at 2.49 to 2.50 Å", "O10": "1 H at 1.36 Å, 1 P at 1.52 Å and 1 Eu at 2.53 Å"}, "shortest_distances_of_other_pairs_Å": {"Eu–Eu": 3.92}, "lowest_mixture_of_other_formulas": [{"formula": "Eu2P3O10", "space_group": "Cm", "share_of_atoms": 0.5, "formation_energy_eV_per_atom": -2.919, "structure_is_by_analogy": true}, {"formula": "(H3PO4)2·H2O", "space_group": "P2_1/c", "share_of_atoms": 0.317, "formation_energy_eV_per_atom": -1.559, "structure_is_from": "the Materials Project"}, {"formula": "H2O", "space_group": "R-3", "share_of_atoms": 0.15, "formation_energy_eV_per_atom": -1.067, "structure_is_from": "the Materials Project"}, {"formula": "H2", "space_group": "I4/mmm", "share_of_atoms": 0.033, "formation_energy_eV_per_atom": -0.004, "structure_is_from": "the Materials Project"}], "energy_above_that_mixture_meV_per_atom": 11}, "notes_on_the_results": {"notes": ["Through its 8 O, each Eu shares edges with 2 Eu and 1 P, and corners with 6 P. Through their 4 O, P1 and P2 each share corners with 4 Eu. Through their 4 O, P3 and P4 each share an edge with 1 Eu, and corners with 2 Eu.", "The formation energy is relative to distorted bcc Eu (antiferromagnetic in r²SCAN+rVV10), H₂ molecules, black P (measured enthalpies usually start from red P or else from white P, which lies higher) and O₂ molecules.", "Going by its formulas, the lowest mixture of competing phases holds more trivalent Eu than the crystal does. r²SCAN binds that ion too weakly, and so puts the crystal too low against that mixture.", "The magnetic order is undecided, since the lowest states are too close to rank with confidence.", "The gap depends on the order: in r²SCAN+rVV10 and on the same k-points, another state, with opposed spins and no net moment, has a gap that is 0.07 eV wider.", "The band gap is direct, at Γ. Both edges of the gap belong to the majority spin. The valence bands are as high at the zone-boundary point k = (0, 0.5, −0.5), to within 0.01 eV. r²SCAN puts europium's filled 4f states too high, so the real gap may be much wider than r²SCAN's. Here k is in the reciprocal axes of the conventional cell."]}, "run_times": {"relaxation_and_ground_state": ["The learned potential PET-OMat, first guess at the structure, which DFT may not use (30 atoms): 18 s on 4 vCPUs (AMD EPYC).", "r²SCAN+rVV10 single point, 24 runs (spin-polarised): from 10 s (30 atoms, 48 k-points, light settings) to 3.9 min (60 atoms, 64 k-points) on 16 vCPUs, summing to 17 min.", "r²SCAN+rVV10 relaxation (30 atoms, 60 k-points, spin-polarised, 11 steps): 1.8 min on 16 vCPUs (Intel Xeon).", "r²SCAN+rVV10 single point with band energies, 2 runs (30 atoms, 128 k-points, spin-polarised): 53 s (bands at 45 k-points) and 3.5 min (bands at 226 k-points) on 16 vCPUs.", "Together these used 6.2 vCPU-hours."]}}